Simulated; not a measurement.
{"subject": "GaAs with Hg on 1.56% of the Ga sites (3.4×10²⁰ cm⁻³)", "series": ["Dopants on 1.56% of the Ga sites of GaAs (3.4×10²⁰ cm⁻³)", "Hg on Ga in GaAs"], "host": {"name": "GaAs", "space_group": "F-43m", "conventional_vectors_ang": {"a": [5.668, 0.0, 0.0], "b": [0.0, 5.668, 0.0], "c": [0.0, 0.0, 5.668]}, "about": "Its lattice was relaxed beforehand in our DFT code, with r²SCAN.", "conduction_edge_at": "Γ", "valence_edge_at": "Γ"}, "cell": {"about": "One neutral dopant in a periodic cell with the undoped lattice, so the dopants form an ordered array, all of them substitutional, with no pairs, clusters or compensating defects. It doesn't show whether so much can be dissolved, or how much of it would be active in a real sample. In particular, one neutral dopant can't form a negative DX centre by taking another's electron.", "formula": "Ga63As64Hg", "nearest_dopants_apart_ang": 16.0, "vectors_ang": [[0.0, 11.336, 11.336], [11.336, 0.0, 11.336], [11.336, 11.336, 0.0]]}, "structure": {"method": "r²SCAN in VASP 6.6.1 (our patched build), on a k-mesh of 3×3×3, through Γ, with our own optimiser. PBEsol first relaxed 6 starts with no symmetry in a cell of 64 atoms: the dopant on its site, with its neighbours moved out or in, with a bond broken in either of two ways, and shaken. r²SCAN then relaxed the lowest few there, each with the symmetry that it nearly had, and the best once more with no symmetry and a bond stretched. The lowest, and up to three others that might be lower at this concentration, were then relaxed in this cell. A form with less symmetry is taken only if it's lower by about 0.03 eV. In r²SCAN, a dopant whose valence differs from the replaced atom's began with a moment, and unless one is given lost it, or was lower without it. A hybrid's own relaxation, which wasn't run, might trap a carrier that this leaves free.", "site": "Ga site, beside 4 As", "point_group": "-43m", "keeps_the_site's_symmetry": true, "dopant's_move_ang": 0.0, "bonds_ang": ["As 2.579", "As 2.579", "As 2.579", "As 2.579"], "the_replaced_atom's_bonds_ang": ["As 2.454", "As 2.454", "As 2.454", "As 2.454"], "atoms_near_the_dopant_ang": ["Hg 0.000 0.000 0.000", "As 1.489 -1.489 -1.489", "As -1.489 -1.489 1.489", "As 1.489 1.489 1.489", "As -1.489 1.489 -1.489", "Ga 2.847 2.847 0.016", "Ga -2.847 -2.847 0.016", "Ga 2.847 0.016 2.847", "Ga -0.016 -2.847 2.847", "Ga -2.847 0.016 -2.847", "Ga -0.016 2.847 -2.847", "Ga 0.016 2.847 2.847", "Ga -2.847 -0.016 2.847", "Ga -2.847 2.847 -0.016", "Ga 0.016 -2.847 -2.847", "Ga 2.847 -0.016 -2.847", "Ga 2.847 -2.847 -0.016"]}, "lattice_strain": {"method": "r²SCAN in VASP 6.6.1 (our patched build): the doped cell's stress, less the undoped cell's and corrected for the plane waves' cutoff and the forces left on its atoms, over the host's stiffness. This is the strain that would free the cell, to first order, averaged over the dopant's orientations. It includes the free carriers' own effect. The bands below are at the undoped lattice, and the gap's further change is the undoped host's under this strain, in r²SCAN.", "known_error": "Against measured lattices, for 17 dopants in Si, Ge, diamond, GaAs, GaSb and two oxides, the median error in the strain over the dopants' density was 0.25 Å³, or 9%, with every sign right, which passed our check. In those oxides, Nb's in SrTiO₃ was 1% too large, and Sn's in In₂O₃ 37% too small. It has no layered host.", "mean_linear_strain_percent": 0.11, "linear_strain_over_the_dopants'_density_ang3": 3.22, "gap's_further_change_eV": -0.027}, "bands": {"method": "Each method is a self-consistent run in VASP 6.6.1 (our patched build) on the structure above, with a Gaussian smearing of 0.08 eV and no spin–orbit coupling. Our own script unfolds its orbitals by projecting them on the host's Bloch states. A doped cell's band edge is where most of the weight of the host's edge state has gone, so the dopant's own states may lie in the gap beyond it. Where the dopant splits degenerate states, an edge or valley is the mean of those that fold onto one k-point of the cell. Changes are from the same cell with no dopant, and an edge's own shift is against the mean potential at the cores of the host's atoms beyond the dopant's neighbours. A share on an atom is that of the weight within all the atoms' spheres. Carriers count as free where over half of their orbital (or 35%, if that gives a whole number of them) lies on the host's few states nearest the edge, or nearly all on its nearest dozen, and the edge itself holds some. Two filled orbitals that share one such state evenly count as one. The plane waves reach 430 eV, with the PAW files As_GW, Ga_d_GW and Hg. The undoped host's Fermi surface for that many carriers comes from fine k-meshes of its primitive cell, in the same method, at 0 K, and gives the rigid bands' values. The unfolded band's shift and slope at 4 pairs of k-points then give the values with the dopant, and those with the same carriers in a uniform background in its place. Those points lie away from the array's Bragg planes, on HSE06's surface for the nearest of 0.5, 1, 2 or 3 carriers in the cell. An ordered array also slows an orbital just by mixing in the host's states that it folds nearby, as a random alloy wouldn't. So the slope is divided by that which the same mixture of up to 14 of the nearest would have in the rigid bands. The Fermi level and the edges keep the array's repulsion between those states, except among nearly level ones, whose mean is taken. The optical mass is ne²/ε₀ωp², with ωp unscreened, so a measured plasma edge lies lower by about √ε∞. It has no enhancement by phonons. None of these functionals has the carriers' dynamical screening, which narrows a real doped crystal's gap, and only the hybrid has part of their exchange. The absorption edge is the lowest vertical transition that the carriers don't block, whether or not it's allowed, with no excitons or band tails. The band that holds no carriers is taken to shift as its edge does.", "known_error": "The masses missed our check against measured plasma energies: for 10 pairs of host and dopant, HSE06's median error was 32%, and the meta-GGAs' 19 to 34%. In HSE06, Mo in In₂O₃ got no mass, and counts as a miss. P in Ge was within 1%, Sn in In₂O₃ about 10% too light, C in GaAs 45% too heavy, and Nb in SrTiO₃ 65% too light. Two labs' masses for Al in ZnO themselves differ by a factor of 1.8. The rise of the absorption edge, or of the Fermi level over the valence edge, missed our check: for 10 donors in oxides and GaN, HSE06's was always above the measured one, by a median of 0.24 eV, or 82%, and the meta-GGAs' by 0.23 to 0.29 eV. It had the right order in 39 of the 41 pairs of one lab's samples that differ by over 0.05 eV. The gap's narrowing by carriers missed our check: for Si in β-Ga₂O₃ and Zn in GaAs, HSE06 gave only about 12% of that inferred from measurements, and the meta-GGAs about 5%. In our tests on F in ZnO and Al in Si, a cutoff of 620 eV with finer grids moved the meta-GGAs' change of gap, Fermi level and mass by at most 1%. For Al in 54 atoms of Si, a finer k-mesh moved HSE06's by 3%, 1% and under 1%. The array's shape matters. For 147 dopants in two shapes of cell, scaled to one concentration, r²SCAN's change of gap differed by a median of 0.012 eV (28% of it), and for one in ten by over 0.04 eV, or more than its own size. Between two shapes of cell, for 120 donors and acceptors in r²SCAN, the dopant's effect on the Fermi level differed by a median of 0.006 eV (2% of its depth), and for one in ten by over 0.04 eV (9%). Its effect on the mass differed by under 4% of the mass for nine in ten. ", "r²SCAN, a meta-GGA": {"k_mesh": "3×3×3, through Γ", "spin": "It was started with a moment, and lost it.", "outcome": "Each dopant gives 1 free hole to the host's valence band, or 3.4×10²⁰ cm⁻³.", "gap_change_eV": -0.082, "conduction_edge": {"shift_eV": 0.022, "weight_kept_percent": 99, "on_the_dopant_percent": 0.3}, "valence_edge": {"shift_eV": 0.104, "weight_kept_percent": 85, "on_the_dopant_percent": 4.2, "split_between": [{"shift_eV": -0.355, "weight_percent": 14}, {"shift_eV": 0.104, "weight_percent": 85}]}, "next_valleys": [{"band": "conduction", "at": "L", "from_the_edge_when_undoped_eV": 0.41, "change_eV": 0.004}], "free_holes": {"with_the_dopant": {"fermi_level_below_the_valence_edge_eV": 0.133, "fermi_level_below_the_conduction_edge_eV": 0.976, "absorption_edge's_rise_eV": 0.17, "optical_mass_in_electron_masses": 0.42, "unscreened_plasma_energy_eV": 1.06}, "undoped_in_a_uniform_background": {"gap_change_eV": 0.003, "fermi_level_below_the_valence_edge_eV": 0.143, "absorption_edge's_rise_eV": 0.265, "optical_mass_in_electron_masses": 0.388, "unscreened_plasma_energy_eV": 1.1}, "undoped_with_rigid_bands": {"fermi_level_below_the_valence_edge_eV": 0.143, "absorption_edge's_rise_eV": 0.263, "optical_mass_in_electron_masses": 0.387, "unscreened_plasma_energy_eV": 1.11, "states_at_the_fermi_level_per_eV_cm3": 3.7e+21}, "rigid_bands'_change_with_spin_orbit_coupling": {"fermi_level's_depth_eV": 0.086, "optical_mass_percent": 25}}, "band_at_the_fermi_surface": {"slope_over_the_undoped_band's": 0.92, "at_each_pair_of_k_points": [0.93, 0.92, 0.92, 0.92], "with_only_the_seven_nearest_put_down_to_the_array": 0.92, "with_the_array's_own_slowing": 0.81, "weight_kept_percent": 78, "on_the_dopant_percent": 4.8, "mostly_in_its_shell": "p", "on_the_replaced_atom_when_undoped_percent": 0.4}}, "TASK, a meta-GGA made for band gaps": {"k_mesh": "3×3×3, through Γ", "spin": "It was started with a moment, and lost it.", "outcome": "Each dopant gives 1 free hole to the host's valence band, or 3.4×10²⁰ cm⁻³.", "gap_change_eV": -0.098, "conduction_edge": {"shift_eV": 0.019, "weight_kept_percent": 98, "on_the_dopant_percent": 0.2}, "valence_edge": {"shift_eV": 0.117, "weight_kept_percent": 84, "on_the_dopant_percent": 4.5, "split_between": [{"shift_eV": -0.369, "weight_percent": 15}, {"shift_eV": 0.117, "weight_percent": 84}]}, "next_valleys": [{"band": "conduction", "at": "L", "from_the_edge_when_undoped_eV": 0.338, "change_eV": 0.005}], "free_holes": {"with_the_dopant": {"fermi_level_below_the_valence_edge_eV": 0.138, "fermi_level_below_the_conduction_edge_eV": 1.583, "absorption_edge's_rise_eV": 0.153, "optical_mass_in_electron_masses": 0.416, "unscreened_plasma_energy_eV": 1.07}, "undoped_in_a_uniform_background": {"gap_change_eV": 0.004, "fermi_level_below_the_valence_edge_eV": 0.151, "absorption_edge's_rise_eV": 0.267, "optical_mass_in_electron_masses": 0.378, "unscreened_plasma_energy_eV": 1.12}, "undoped_with_rigid_bands": {"fermi_level_below_the_valence_edge_eV": 0.151, "absorption_edge's_rise_eV": 0.263, "optical_mass_in_electron_masses": 0.377, "unscreened_plasma_energy_eV": 1.12, "states_at_the_fermi_level_per_eV_cm3": 3.5e+21}}, "band_at_the_fermi_surface": {"slope_over_the_undoped_band's": 0.91, "at_each_pair_of_k_points": [0.91, 0.9, 0.91, 0.91], "with_only_the_seven_nearest_put_down_to_the_array": 0.9, "with_the_array's_own_slowing": 0.79, "weight_kept_percent": 76, "on_the_dopant_percent": 5.4, "mostly_in_its_shell": "d", "on_the_replaced_atom_when_undoped_percent": 0.4}}, "LAK, a meta-GGA made for gaps and bonding": {"k_mesh": "3×3×3, through Γ", "spin": "It was started with a moment, and lost it.", "outcome": "Each dopant gives 1 free hole to the host's valence band, or 3.4×10²⁰ cm⁻³.", "gap_change_eV": -0.104, "conduction_edge": {"shift_eV": 0.019, "weight_kept_percent": 98, "on_the_dopant_percent": 0.2}, "valence_edge": {"shift_eV": 0.123, "weight_kept_percent": 81, "on_the_dopant_percent": 5.1, "split_between": [{"shift_eV": -0.322, "weight_percent": 17}, {"shift_eV": 0.123, "weight_percent": 81}]}, "next_valleys": [{"band": "conduction", "at": "L", "from_the_edge_when_undoped_eV": 0.271, "change_eV": 0.007}], "free_holes": {"with_the_dopant": {"fermi_level_below_the_valence_edge_eV": 0.128, "fermi_level_below_the_conduction_edge_eV": 1.439, "absorption_edge's_rise_eV": 0.134, "optical_mass_in_electron_masses": 0.451, "unscreened_plasma_energy_eV": 1.02}, "undoped_in_a_uniform_background": {"gap_change_eV": 0.0, "fermi_level_below_the_valence_edge_eV": 0.141, "absorption_edge's_rise_eV": 0.252, "optical_mass_in_electron_masses": 0.403, "unscreened_plasma_energy_eV": 1.08}, "undoped_with_rigid_bands": {"fermi_level_below_the_valence_edge_eV": 0.141, "absorption_edge's_rise_eV": 0.252, "optical_mass_in_electron_masses": 0.402, "unscreened_plasma_energy_eV": 1.08, "states_at_the_fermi_level_per_eV_cm3": 3.7e+21}}, "band_at_the_fermi_surface": {"slope_over_the_undoped_band's": 0.89, "at_each_pair_of_k_points": [0.9, 0.89, 0.89, 0.89], "with_only_the_seven_nearest_put_down_to_the_array": 0.89, "with_the_array's_own_slowing": 0.76, "weight_kept_percent": 72, "on_the_dopant_percent": 6.1, "mostly_in_its_shell": "p", "on_the_replaced_atom_when_undoped_percent": 0.4}}, "no_result": {"HSE06": "It wasn't run in this cell."}, "agreement": "The methods agree on the number of free carriers. At the undoped lattice the gap narrows in r²SCAN, TASK and LAK. Against the rigid bands', the optical mass rises in r²SCAN, TASK and LAK."}, "run_times": ["PBEsol relaxation of a doped cell in VASP, 6 runs (64 atoms): 189 to 481 s each on 8 vCPUs (AMD EPYC, Intel Xeon).", "r²SCAN relaxation of a doped cell in VASP, 4 runs (64 to 128 atoms): 854 to 7,214 s each on 32 vCPUs (AMD EPYC).", "r²SCAN bands of the doped cell in VASP, 2 runs (128 atoms): 4,126 to 6,620 s each on 32 vCPUs (AMD EPYC, Intel Xeon).", "r²SCAN bands of the undoped cell in VASP (128 atoms): 3,652 s on 32 vCPUs (AMD EPYC).", "r²SCAN bands of the undoped cell with carriers in a uniform background in VASP (128 atoms): 3,106 s on 32 vCPUs (AMD EPYC).", "TASK bands of the doped cell in VASP (128 atoms): 6,527 s on 32 vCPUs (AMD EPYC).", "TASK bands of the undoped cell in VASP (128 atoms): 3,306 s on 32 vCPUs (Intel Xeon).", "TASK bands of the undoped cell with carriers in a uniform background in VASP (128 atoms): 3,609 s on 32 vCPUs (AMD EPYC).", "LAK bands of the doped cell in VASP (128 atoms): 7,249 s on 32 vCPUs (AMD EPYC).", "LAK bands of the undoped cell in VASP (128 atoms): 3,449 s on 32 vCPUs (AMD EPYC).", "LAK bands of the undoped cell with carriers in a uniform background in VASP (128 atoms): 2,603 s on 32 vCPUs (AMD EPYC).", "r²SCAN stress of the doped cell in VASP (128 atoms): 9,465 s on 32 vCPUs (Intel Xeon).", "r²SCAN stress of the undoped cell in VASP (128 atoms): 3,345 s on 32 vCPUs (AMD EPYC)."]}